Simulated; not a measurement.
{"formula": "K2CdBe2S4", "space_group": "C2/m", "property": "refractive index and optical absorption", "method": {"name": "r²SCAN by independent particles, moved to HSE06's gap, without excitons, local fields, phonons or spin–orbit coupling", "program": "dft", "known_error": "In our tests on 54 crystals with direct gaps over 1.2 eV, it missed the refractive index measured below the gap by 3% on average, while Abbe numbers were about a quarter too high, and absorption near the edge was often only half the measured."}, "notes": ["The onsets share the error of HSE06's gap. In our tests on 150 semiconductors to which it gave 1 to 4 eV, HSE06 missed the measured gap by 0.3 eV on average, and was up to about 1 eV too narrow in ionic ones.", "The remaining notes are on the crystal's structure and ground state.", "The gap in r²SCAN is typically 20 to 30% too narrow, by our tests."], "structure": {"cell": {"a": 14.886, "b": 3.683, "c": 7.315, "beta": 110.31}, "sites": [["K", "4i", 0.1246, 0, 0.5272], ["Cd", "2a", 0, 0, 0], ["Be", "4i", 0.322, 0, 0.0218], ["S", "4i", 0.2137, 0, 0.1581], ["S", "4i", 0.4622, 0, 0.2164]], "relaxed_in": "r²SCAN", "starting_structure": "a calculated one from the Alexandria database"}, "values": {"refractive_index_at_long_wavelengths": 2.1, "electronic_permittivity": 4.43, "refractive_index_at_589_nm": 2.18, "refractive_index_at_589_nm_by_polarisation": {"at 36° from c": 2.11, "along b": 2.2, "at 16° from a": 2.22}, "birefringence_at_long_wavelengths": 0.092, "birefringence_at_589_nm": 0.109, "abbe_number": 22, "onset_of_direct_absorption_at_1_per_μm_eV": 4.1, "onset_above_band_gap_eV": 0.73, "onset_of_direct_absorption_at_10_per_μm_eV": 4.7, "direct_absorption_at_589_nm_per_μm": 0, "efficiency_of_an_ideal_solar_cell_0.5_μm_thick_by_direct_absorption_percent": 0.4}, "ground_state": {"method": "r²SCAN", "program": "dft", "energy_above_hull_meV_per_atom": 45, "magnetic_order": "none"}, "notes_on_the_results": {"notes": ["Every transition is moved up by 0.44 eV, which makes the least direct gap 3.38 eV, as in HSE06. That is also its band gap, to within 0.02 eV.", "The transition across r²SCAN's least direct gap, at Γ, is forbidden or nearly so: its Kane energy 2|p|²/m is under 0.01 eV. The first transition at that point whose mean Kane energy is 1 eV or more lies 0.87 eV higher.", "Direct absorption that is under 1 per μm, but can still matter in a thick piece, begins at the least direct gap of 3.38 eV.", "Some polarisation reaches 1 per μm at 3.60 eV, and at 4.58 eV all of them do, a spread of 0.98 eV. The first polarisation lies at 11° from a and the last nearly perpendicular to the ab plane, 84° apart.", "Up to 10 eV, the mean ε₂, smoothed by 0.1 eV, has peaks of 8.6 at 7.1 eV and 8.2 at 8.1 eV."]}, "run_times": {"this_property": ["HSE06 single point with band energies (9 atoms, 72 k-points, bands at 4 k-points): 25 s on 16 vCPUs (Intel Xeon).", "r²SCAN single point with independent-particle optics (9 atoms, 96 k-points, 70 bands, k·p interpolation between the k-points): 65 s on 4 vCPUs (Intel Xeon).", "r²SCAN single point with independent-particle optics (9 atoms, 96 k-points, 1 k-point for the optics, 18 empty bands): 23 s on 4 vCPUs (Intel Xeon).", "Together these used 13 vCPU-minutes."]}}